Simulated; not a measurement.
{"step": "Co(CH3CH(CH3)NCHCNCH(CH3)CH3)(iPr-dad)* → Co(iPr-dad)* + CH3CH(CH3)NCHCNCH(CH3)CH3*", "abbreviations": {"iPr-dad": "1,4-diisopropyl-1,4-diazabutadiene, C8H16N2"}, "face": "CoSi(100)", "about": "Part of a network of reactions for the thermal atomic layer deposition of CoSi on itself. The slab was cut from the crystal at rev-vdW-DF2's lattice (a = 4.419 Å), and is 7.5 Å thick, with its lowest 50% of atoms held and Co and Si outermost. In rev-vdW-DF2 it had the lowest surface energy, by only 1 to 3%, of 29 endings of 6 low-index faces that aren't polar, each in its smallest cell, at chemical potentials midway between those of the film's equilibria with its two neighbouring solids. In rev-vdW-DF2's tests of this slab with Cl, CO and an adatom, a finer k-mesh than the energies' moved an energy of adsorption by up to 0.008 eV (0.5%), a wider cell (where the site was the same) by 0.005 eV (0.3%), and more held layers by 0.01 eV (0.7%), where the percentages are of those energies' mean size. The clean slab has no moment in rev-vdW-DF2, but r²SCAN+rVV10 has a magnetic state that is 20 meV an atom lower, which isn't used.", "method": "Plane-wave PAW DFT in our DFT code. rev-vdW-DF2 made the structures and vibrations, from starts that learned potentials proposed, and r²SCAN+rVV10, optB88-vdW and RPBE are single points on those structures. optB88-vdW is close kin to rev-vdW-DF2, so their agreement shows little, and RPBE has no dispersion, so it binds large fragments too weakly. A star marks what is adsorbed. Each fragment is alone in its cell on a clean face, where a film that grows is crowded and rough. Energies are electronic, with no zero-point energy unless they say so. The slab is Co64Si64, with its lowest 64 atoms held, in a cell of 1.56 nm² by 25 Å, with a dipole correction. Its k-mesh is 2×2 shifted for structures and 2×2 shifted for energies, which are extrapolated from a Gaussian smearing of 0.2 eV. Each energy had a search for lower electronic states. rev-vdW-DF2's also tested for a magnet, and the other methods have spin only where it found one. Wavenumbers are with the slab held still, so by the reduced mass the stretch of a bond to one of its atoms is too low, by up to about half where that atom is much the lighter. Reactants and products are each at their lowest found, and apart, from runs that aren't among those timed here. Atoms count as bonded within 1.22 times the sum of their covalent radii plus 0.1 Å, and hollows of different stacking aren't told apart.", "search": "The learned potential PET-MAD began 32 scans, and refined the lowest, which it also tried at 24 other places. Another learned potential climbed from 32 copies of the lowest tops. DFT tried 2 of the lowest paths, and a lower one may exist. Moves between sites and conformers are taken to be faster than the step. One calculator jumped between all these structures, which is the likely cause of any warning on its trajectory's energy.", "known_errors": ["Against 15 barriers of small molecules on Ru, Rh, Ir and NiAl, derived from measurements (three are those of functionals that match molecular beams, one of them RPBE), the mean absolute error was 0.41 eV (46% of the mean size) in rev-vdW-DF2, 0.50 (55%) in r²SCAN+rVV10, 0.35 (39%) in optB88-vdW and 0.16 (18%) in RPBE. On average rev-vdW-DF2 put the 7 from the gas 0.56 eV (77%) too low, the 5 splittings on the surface 0.29 eV (31%) too low and the 3 recombinations 0.28 eV (22%) too high. In rev-vdW-DF2, 29 differences between them of over 0.2 eV (0.87 on average) were 58% off, and 86% had the right sign. So rev-vdW-DF2 missed our pass mark (0.2 eV and 25%, with differences under 50% off and 85% right in sign). RPBE met it. Trends between faces are barely tested. No measured case had a halogen, a precursor or a large ligand, or was on Mo or a silicide.", "In all 26 whole reactions that were checked against tabulated enthalpies (of metal halides, carbonyls and RuO₄), all four methods put the way from the gaseous precursor to the film too far uphill, by a mean 1.6 to 1.9 eV a molecule (47% to 57% of the mean size). Their spread doesn't show this error, and how it's shared among the steps is unknown.", "A random 162 steps were searched again on PET-MAD alone, about three times as hard and from another seed. In rev-vdW-DF2 its top was over 0.1 eV lower (about 14% of a typical barrier) in 24, and that much higher in 11. Only 10 of the lower ones were converged saddles that lead to the products, and those were at most 0.5 eV lower.", "As a test of the program alone, VASP made r²SCAN+rVV10 single points on the same structures for 1099 steps of smaller fragments without spin. Its barriers differed from our DFT code's by a mean 0.004 eV (0.6% of their mean size), and by at most 0.03."], "outcome": "The top is a saddle that was converged on DFT's forces, with a negative curvature along its mode. DFT relaxations from its two sides gave the structures before and after it. Those could stop at 0.05 eV/Å, so either may be a shelf and no true minimum.", "top_above_the_reactants_eV": {"rev-vdW-DF2": 0.79, "r²SCAN+rVV10": 0.88, "optB88-vdW": 0.81, "RPBE": 0.99, "range": "0.20 eV, 23% of their mean size (0.09 eV without RPBE)"}, "reaction_energy_eV": {"rev-vdW-DF2": -0.68, "r²SCAN+rVV10": -0.77, "optB88-vdW": -0.53, "RPBE": -0.81, "range": "0.28 eV, 40% of their mean size (0.24 eV without RPBE)", "signs": "agree"}, "rates": {"about": "By transition-state theory, at kT/h over the highest in free energy of the top and the two sides, with no tunnelling, diffusion or count of equivalent paths. Where two fragments meet, a constant is per site, and is to be multiplied by both coverages. The adsorbate's atoms vibrate harmonically on a rigid slab, with imaginary modes and those under 50 cm⁻¹ raised to that, which understates the entropy of what is loosely bound.", "°C": [200, 300, 400], "forward": {"rev-vdW-DF2_zero_point_change_to_the_top_eV": -0.03, "rev-vdW-DF2_prefactor_over_the_top_at_300_°C_per_s": "8.5e+12", "log10_rate_constant_per_s": {"rev-vdW-DF2": [4.8, 6.3, 7.3], "r²SCAN+rVV10": [3.9, 5.5, 6.6], "optB88-vdW": [4.6, 6.1, 7.1], "RPBE": [2.7, 4.5, 5.8], "range": [2.1, 1.8, 1.5], "range_without_RPBE": [0.9, 0.8, 0.7]}}, "backward": {"rev-vdW-DF2_zero_point_change_to_the_top_eV": -0.03, "rev-vdW-DF2_prefactor_over_the_top_at_300_°C_per_s": "3.1e+12", "log10_rate_constant_per_s": {"rev-vdW-DF2": [-2.9, -0.2, 1.7], "r²SCAN+rVV10": [-4.8, -1.7, 0.4], "optB88-vdW": [-1.6, 0.9, 2.6], "RPBE": [-6.4, -3.1, -0.8], "range": [4.8, 4.0, 3.4], "range_without_RPBE": [3.2, 2.6, 2.2]}}}, "in_rev-vdW-DF2": {"apart": {"Co(CH3CH(CH3)NCHCNCH(CH3)CH3)(iPr-dad)*": "Co to 3 Co and 2 Si; N to 1 Co and 1 Si; N to 1 Co (×3); C to 1 Si", "Co(iPr-dad)*": "Co to 3 Co and 2 Si; N to 1 Co; N to 1 Co and 1 Si", "CH3CH(CH3)NCHCNCH(CH3)CH3*": "N to 1 Si; C to 1 Co (×2); N to 1 Co and 1 Si"}, "along_the_path": {"before": {"eV_against_the_top_on_the_structures_mesh": -0.79, "parting_Co1–N38_Å": 2.04, "bonded": "Co to 3 Co and 2 Si; N to 1 Co and 1 Si; N to 1 Co (×3); C to 1 Si"}, "top": {"eV_against_the_top_on_the_structures_mesh": 0.0, "parting_Co1–N38_Å": 2.77, "bonded": "Co to 3 Co and 2 Si; N to 1 Co and 1 Si; N to 1 Co (×3); C to 1 Co and 1 Si"}, "after": {"eV_against_the_top_on_the_structures_mesh": -0.01, "parting_Co1–N38_Å": 3.07, "bonded": "Co to 3 Co and 2 Si; N to 1 Co and 1 Si; N to 1 Co (×3); C to 1 Co and 1 Si"}}, "at_the_top": {"bonds_to_the_slab_Å": {"Co1–Si(s)": [2.17, 2.22], "Co1–Co(s)": [2.55, 2.68, 2.74], "N12–Si(s)": [1.84], "N12–Co(s)": [2.16], "N17–Co(s)": [1.91], "N38–Co(s)": [1.88], "C39–Co(s)": [1.99], "C39–Si(s)": [2.27], "N42–Co(s)": [1.94]}, "own_bonds_Å": {"C2–C6": 1.52, "C6–C8": 1.53, "C6–N12": 1.52, "Co1–C13": 2.02, "N12–C13": 1.48, "Co1–C15": 2.01, "C13–C15": 1.44, "C15–N17": 1.37, "N17–C18": 1.49, "C18–C20": 1.53, "C18–C24": 1.53, "C28–C32": 1.53, "C32–C34": 1.52, "C32–N38": 1.48, "N38–C39": 1.35, "C39–C40": 1.45, "C40–N42": 1.31, "N42–C43": 1.48, "C43–C45": 1.53, "C43–C49": 1.53}, "bader_charge_e": -1.85, "bader_charges_e": {"Co1": -0.06, "C2": 0.01, "C6": 0.31, "C8": 0.02, "N12": -1.28, "C13": 0.17, "C15": 0.3, "N17": -1.01, "C18": 0.33, "C20": 0.02, "C24": 0.02, "C28": 0.02, "C32": 0.33, "C34": 0.02, "N38": -1.06, "C39": 0.16, "C40": 0.54, "N42": -1.08, "C43": 0.33, "C45": 0.02, "C49": 0.02}, "work_function_eV": {"clean": 4.79, "with_it": 3.42}, "d_band_centre_of_the_bonded_atoms_when_clean_eV": -1.15, "largest_move_of_a_slab_atom_Å": 0.34, "wavenumbers_cm-1": "19 46 51 61 66 86 88 93 97 104 110 118 133 163 166 171 176 183 203 214 216 224 229 232 239 246 257 263 281 285 291 293 311 325 328 369 377 386 390 397 424 436 459 476 485 498 514 517 555 581 611 670 680 778 806 807 826 828 833 879 884 895 898 900 904 907 908 918 923 931 933 943 959 1055 1072 1091 1099 1104 1107 1111 1119 1128 1133 1146 1150 1154 1156 1189 1248 1273 1288 1297 1298 1303 1305 1316 1324 1336 1338 1339 1343 1347 1351 1357 1358 1362 1366 1385 1412 1417 1418 1425 1426 1427 1429 1430 1432 1437 1439 1441 1446 1448 1453 1457 1482 2867 2888 2909 2910 2925 2926 2929 2935 2936 2936 2940 2943 2947 2969 2992 2995 2997 2998 3001 3003 3006 3008 3009 3009 3009 3012 3013 3016 3030 3030 3053", "structure_Å": "Co1 0.00 0.00 1.13; C2 -5.04 -1.68 2.66; H3 -5.49 -1.90 3.64; H4 -4.63 -2.62 2.25; H5 -5.85 -1.35 1.99; C6 -3.96 -0.62 2.84; H7 -3.26 -1.02 3.60; C8 -4.55 0.68 3.38; H9 -5.31 1.07 2.68; H10 -5.03 0.50 4.35; H11 -3.79 1.46 3.51; N12 -3.10 -0.37 1.61; C13 -1.78 0.06 2.10; H14 -1.84 0.99 2.68; C15 -0.90 -0.93 2.67; H16 -0.44 -0.74 3.66; N17 -0.73 -2.16 2.10; C18 -0.35 -3.25 3.04; H19 -0.35 -4.17 2.44; C20 1.05 -3.08 3.62; H21 1.31 -3.96 4.24; H22 1.13 -2.19 4.27; H23 1.79 -3.00 2.81; C24 -1.44 -3.39 4.11; H25 -1.50 -2.49 4.74; H26 -1.22 -4.24 4.78; H27 -2.42 -3.56 3.64; C28 3.86 2.34 3.33; H29 4.69 2.12 2.65; H30 4.20 2.21 4.37; H31 3.58 3.40 3.18; C32 2.69 1.39 3.04; H33 1.84 1.62 3.72; C34 3.11 -0.05 3.28; H35 3.31 -0.23 4.35; H36 4.02 -0.29 2.71; H37 2.32 -0.74 2.95; N38 2.22 1.58 1.66; C39 1.57 2.70 1.26; C40 0.92 3.58 2.21; H41 1.33 3.70 3.22; N42 -0.18 4.20 1.86; C43 -0.87 5.04 2.87; H44 -1.28 5.89 2.29; C45 -2.04 4.25 3.46; H46 -1.66 3.40 4.06; H47 -2.69 3.86 2.67; H48 -2.64 4.90 4.12; C49 0.05 5.59 3.96; H50 -0.51 6.32 4.55; H51 0.93 6.09 3.52; H52 0.39 4.81 4.65; Co(s) -1.47 0.11 -0.95; Si(s) 0.74 -0.85 -0.78; Si(s) -0.12 1.85 0.01; Co(s) -0.76 -2.40 0.20; Co(s) 2.43 0.63 0.04; Si(s) -2.94 -1.36 0.08; Co(s) -3.94 0.82 0.02; Co(s) 1.67 3.15 -0.67; Co(s) -0.87 3.98 0.06"}}, "doubts": ["Some of these results are doubtful; see the notes after them."], "notes_on_the_results": {"doubts": ["Co(CH3CH(CH3)NCHCNCH(CH3)CH3)(iPr-dad)* has a moment, but r²SCAN+rVV10 would make the whole slab a magnet. So that method ran without spin, and its energy includes rev-vdW-DF2's change with spin, of -0.00 eV.", "Co(iPr-dad)* has a moment, but r²SCAN+rVV10 would make the whole slab a magnet. So that method ran without spin, and its energy includes rev-vdW-DF2's change with spin, of -0.02 eV.", "On a rigid slab the saddle has no imaginary mode, so its lowest one is left out of the rates."]}, "run_times": ["a search for a fragment's poses with the learned potential PET-MAD (180 atoms): 2,899 s on 16 vCPUs (AMD EPYC).", "a search for a step's saddles with the learned potential PET-MAD (180 atoms): 2,266 s on 16 vCPUs (AMD EPYC).", "rev-vdW-DF2 search for a saddle and its ends in our DFT code, with the learned potential PET-MAD choosing the steps (180 atoms): 4,773 s on 16 vCPUs (Intel Xeon).", "rev-vdW-DF2 relaxation of a slab in our DFT code (128 atoms): 64 s on 16 vCPUs (AMD EPYC).", "rev-vdW-DF2 single point on a slab in our DFT code, with a search for lower electronic states, 3 runs (128 to 180 atoms): 55 to 1,913 s each on 16 vCPUs (AMD EPYC).", "r²SCAN+rVV10 single point on a slab in our DFT code, with a search for lower electronic states, 2 runs (128 to 180 atoms): 196 to 374 s each on 16 vCPUs (AMD EPYC, Intel Xeon).", "optB88-vdW single point on a slab in our DFT code, with a search for lower electronic states, 2 runs (128 to 180 atoms): 63 to 97 s each on 16 vCPUs (AMD EPYC, Intel Xeon).", "RPBE single point on a slab in our DFT code, with a search for lower electronic states, 2 runs (128 to 180 atoms): 44 to 99 s each on 16 vCPUs (AMD EPYC, Intel Xeon).", "searches for saddles and their ends with a learned potential, and not DFT (180 atoms): 33 s on one shared H100.", "rev-vdW-DF2 force constants of an adsorbate by finite differences in our DFT code, 9 runs (180 atoms): 999 to 2,065 s each on 16 vCPUs (AMD EPYC, Intel Xeon)."]}